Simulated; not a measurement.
{"formula": "CuInSn", "space_group": "C2/m", "property": "plasma frequency and Fermi velocity", "method": {"name": "r²SCAN", "program": "The DFT code and BoltzTraP2 26.3.1", "known_error": "In our tests on 28 metals, its plasma frequencies missed the measured ones by 13% in the median and were mostly too high, most of all in the magnets Fe and FeSn, at 1.7 and 2.6 times the measured."}, "notes": ["BoltzTraP2 interpolated the bands from 3936 irreducible k-points. The sums over the Fermi surface are at 300 K, without spin–orbit coupling. The plasma frequency is Drude's, unscreened. All electrons are taken to have one mean free path λ, which isn't calculated. Correlations that make electrons heavier are left out.", "The remaining notes are on the crystal's structure and ground state.", "r²SCAN puts grey tin, the reference for Sn, about 0.1 eV per atom too far below white tin, the metal (against the real difference in Mehl et al., arXiv:2010.07168). So a metal's formation energy can be about 0.1 eV too high for each Sn atom, as our fit to measured intermetallics also finds, with a wide scatter. That changes its energy above the hull only where elemental Sn is a competing phase."], "caution": "The crystal's structure or ground state is in some doubt; see the notes after the results.", "values": {"plasma_frequency_eV": 6.68, "rms_fermi_velocity_1e5_m_per_s": 9.99, "resistivity_times_mean_free_path_1e-16_ohm_m2": 11.9, "lowest_plasma_frequency_eV": 6.08, "highest_plasma_frequency_eV": 7.15, "resistivity_times_mean_free_path_along_best_axis_1e-16_ohm_m2": 10.8, "resistivity_times_mean_free_path_along_worst_axis_1e-16_ohm_m2": 13.9}, "structure": {"cell": {"a": 12.435, "b": 4.126, "c": 5.101, "beta": 104.15}, "sites": [["Cu", "4i", 0.2278, 0, 0.3516], ["In", "4i", 0.4314, 0, 0.7143], ["Sn", "4i", 0.1544, 0, 0.8187]], "relaxed_in": "r²SCAN", "starting_structure": "a calculated one from the Alexandria database"}, "ground_state": {"method": "r²SCAN", "program": "dft", "energy_above_hull_meV_per_atom": 87, "magnetic_order": "none"}, "notes_on_the_results": {"notes": ["The plasma frequency is 7.15 eV along b, 6.75 at 9° from the normal to the ab plane and 6.08 at 9° from a, with a root mean square of 6.68. On their own k-mesh, these sums have 0.36 states per eV and atom at the Fermi level.", "The resistivity times λ is 10.8 × 10⁻¹⁶ Ω m² along b, 11.3 at 6° from the normal to the ab plane and 13.9 at 6° from a, with a harmonic mean of 11.9.", "The remaining notes are on the crystal's structure and ground state.", "Another structure of this formula, one from Alexandria in space group F-43m, lies 61 meV per atom below the crystal."]}, "run_times": {"this_property": ["r²SCAN single point with band energies (6 atoms, 384 k-points, bands at 165 k-points): 38 s on 4 vCPUs (Intel Xeon).", "r²SCAN single point with band energies, 7 runs (6 atoms, 384 k-points): from 14 s (bands at 432 k-points) to 35 s (bands at 1,968 k-points) on 16 vCPUs (Intel Xeon), summing to 2.7 min.", "BoltzTraP2, band interpolation and Boltzmann transport, 3 runs (6 atoms, 5 bands): from 12 s (165 irreducible k-points) to 28 s (1,234 irreducible k-points) on 4 vCPUs (AMD EPYC), summing to 59 s.", "BoltzTraP2, band interpolation and Boltzmann transport (6 atoms, 5 bands, 3,936 irreducible k-points): 52 s on 32 vCPUs (Intel Xeon).", "Together these used 77 vCPU-minutes."]}}